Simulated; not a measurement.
{"formula": "Ra6PuO8", "space_group": "Fm-3m", "property": "relaxed structure and formation energy", "method": {"name": "r²SCAN+U (U = 1 eV on Pu)", "program": "dft", "known_error": "On 18 oxides and halides of Np and Pu in our tests, each left out of the fit of its elements' energies, it missed measured formation enthalpies by 0.04 eV per atom on average, but, partly against estimated enthalpies, it put some halides 0.05 to 0.27 too low."}, "notes": ["DFT took every step of the relaxation. No distortion of lower symmetry was looked for, except any that an order of spins or orbitals brings, so the crystal may be unstable against one.", "The values with spin–orbit coupling rest on a further run, with no atom moved and the spins started along c. All the others leave it out.", "The hull is built from a list of measured and predicted phases of these elements, in the same method. Most of those were relaxed by a learned potential and then loosely by DFT, which in a few left the potential's cell as it was.", "The energies of the metals with a U, and of O₂, F₂ and Cl₂, each have a shift that is fitted to measured formation enthalpies.", "The density takes Pu's mass number as 244.", "A label such as O1 counts that element's sites, in the structure's order.", "The formation energy is relative to bcc Ra, Pu's fitted energy and O₂'s fitted energy.", "Our list of phases has no other structure of this formula, so none was compared.", "Nearly all the compounds of Ra from which the hull is built are copies of like elements' compounds, so a missing competing phase is likelier than usual.", "The moments on plutonium are the spins alone, without the orbital moment, which opposes the spin and is usually as large or larger. The real moments on plutonium, and their order, may be quite different, or they may vanish.", "Radium and plutonium have no stable isotopes, so this crystal is radioactive.", "The formation energy isn't corrected for spin–orbit coupling.", "In our tests on NpO₂ and PuO₂, the gap in r²SCAN+U was 0.9 to 1.4 eV too narrow (against the measured gaps in McCleskey et al., J. Appl. Phys. 113, 013515, 2013).", "With spin–orbit coupling a gap in r²SCAN+U is usually too narrow, so it needn't be nearer the real one than the gap without.", "r²SCAN+U can choose the wrong magnetic order, or give one to a crystal that really has none."], "caution": "Some of these results are doubtful; see the notes after them.", "structure": {"cell": {"a": 11.212}, "sites": [["Ra", "24d", 0, 0.25, 0.25], ["Pu", "4a", 0, 0, 0], ["O", "8c", 0.25, 0.25, 0.25], ["O", "24e", 0.2035, 0, 0]], "relaxed_in": "r²SCAN+U (U = 1 eV on Pu)", "before_relaxation": {"source": "a guess, made by putting other elements into another crystal's structure, with its cell estimated from like compounds, by learned potentials and a fit to DFT's volumes", "space_group": "Fm-3m", "cell": {"a": 11.185}, "sites": [["Ra", "24d", 0, 0.25, 0.25], ["Pu", "4a", 0, 0, 0], ["O", "8c", 0.25, 0.25, 0.25], ["O", "24e", 0.2075, 0, 0]]}}, "values": {"formation_energy_eV_per_atom": -2.811, "energy_above_hull_meV_per_atom": 35, "band_gap_eV": 1.67, "gap_is_direct": true, "least_direct_gap_eV": 1.67, "density_g_per_cm3": 8.15, "volume_Å3_per_atom": 23.49, "magnetic_order": "ferromagnetic", "kind_of_order_is_decided_in_this_method": false, "net_moment_μB_per_formula_unit": 4.0, "band_gap_with_spin_orbit_eV": 1.35, "dimensions_of_bonding": 3, "is_polar": false, "nearest_neighbours_Å": {"Pu–O": 2.28, "Ra–O": 2.8}, "neighbours": {"Ra": "6 O (2 at 2.80 and 4 at 2.85 Å) [RaO₆ octahedron, angles 69 to 111°]", "Pu": "6 O at 2.28 Å [PuO₆ octahedron]", "O1": "6 Ra at 2.80 Å", "O2": "1 Pu at 2.28 Å and 4 Ra at 2.85 Å"}, "shortest_distances_of_other_pairs_Å": {"Ra–Ra": 3.96, "Ra–Pu": 3.96}, "lowest_mixture_of_other_formulas": [{"formula": "RaO", "space_group": "Fm-3m", "share_of_atoms": 0.533, "formation_energy_eV_per_atom": -2.601, "structure_is_by_analogy": true}, {"formula": "Ra2PuO4", "space_group": "I4/mmm", "share_of_atoms": 0.467, "formation_energy_eV_per_atom": -3.126, "structure_is_by_analogy": true}], "energy_above_that_mixture_meV_per_atom": 35}, "notes_on_the_results": {"notes": ["Through its 6 O, Ra shares edges with 8 Ra and 2 Pu, and corners with 6 Ra (Ra–O–Ra 159 to 180°). Through its 6 O, Pu shares edges with 12 Ra.", "The relaxed crystal is itself among the listed phases, one built by analogy with a form of Ba₆PuO₈.", "The magnetic order is undecided, since the lowest states are too close to rank with confidence. The spins lie 7.9 Å or more apart and hardly couple, so they would be paramagnetic at all but the lowest temperatures.", "Occupations of the f shells' natural orbitals, out of 1 for each spin, with U = 1 eV on Pu: Pu, majority 0.99 × 4, 0.16 × 2, 0.12 and minority 0.11 × 2, 0.10, 0.04 × 3, 0.00. These 5f orbitals are found without spin–orbit coupling, which would mix them, so the real states are combinations of them.", "The electrons with a U may settle in several states, and this is the lowest that a search found in this cell. The orbitals with a U have less symmetry than the starting structure, and the atoms were free to follow.", "The band gap is direct, at Γ. Both edges of the gap belong to the majority spin."]}, "run_times": {"relaxation_and_ground_state": ["r²SCAN+U single point, 7 runs (spin-polarised): from 21 s (15 atoms, 32 k-points, light settings) to 45 s (15 atoms, 16 k-points, light settings) on 4 vCPUs, summing to 3.7 min.", "r²SCAN+U single point (30 atoms, 16 k-points, spin-polarised, light settings): 32 s on 16 vCPUs (Intel Xeon).", "r²SCAN+U search for the lowest filling of the orbitals, 2 runs (15 atoms, 2×2×2 k-mesh, spin-polarised, light settings): 27 s to 3.1 min each on 4 vCPUs (Intel Xeon).", "r²SCAN+U relaxation (15 atoms, 3×3×3 k-mesh, spin-polarised, 6 steps): 2.7 min on 4 vCPUs (Intel Xeon).", "r²SCAN+U relaxation, 4 runs (spin-polarised): from 45 s (15 atoms, 3×3×3 k-mesh, 6 steps) to 3.4 min (30 atoms, 64 k-points, 2 steps) on 16 vCPUs (Intel Xeon), summing to 5.9 min.", "r²SCAN+U single point with band energies, 2 runs (15 atoms, 128 k-points, spin-polarised): 40 s (bands at 12 k-points) and 55 s (bands at 39 k-points) on 16 vCPUs (Intel Xeon).", "r²SCAN+U single point with band energies (15 atoms, 16 k-points, bands at 11 k-points, spin-polarised): 68 s on 4 vCPUs (Intel Xeon).", "r²SCAN+U+SOC single point with band energies, 2 runs (15 atoms, 16 k-points): 4.1 min (bands at 11 k-points) and 11 min (with a search for the band edges over many further k-points) on 16 vCPUs (Intel Xeon).", "Together these used 6.9 vCPU-hours."]}}